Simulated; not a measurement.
{"formula": "Cs2MnV2O6Cl2", "space_group": "Cmm2", "property": "Bader charges", "method": {"name": "r²SCAN+U (U = 1.7 eV on Mn and 1 eV on V), with Bader's analysis of the density", "program": "our DFT code", "known_error": "In our tests on over 100 crystals, our DFT code's and VASP's mean charges of an element differed by 0.01 e in the median, and by about 0.3 e at most, in perchlorates, where our DFT code's match a calculation with all the electrons."}, "notes": ["Sites are numbered by element in the order of the structure's list, and are given only where an element's atoms differ by 0.05 e or more.", "A Bader charge is not an oxidation state: in a salt it's usually smaller, and in an alloy it also counts how the atoms share the space.", "Our own script averages the atoms' charges, and gives any maximum of the density on a bond between two like atoms of a non-metal or metalloid to those atoms.", "The remaining notes are on the crystal's structure and ground state.", "In our tests on oxides of divalent Mn or Ni, the gap in r²SCAN with a U was mostly too narrow, by up to 1.8 eV.", "r²SCAN+U can choose the wrong magnetic order, or give one to a crystal that really has none."], "values": {"mean_charges_e": {"Cs": 0.9, "Mn": 1.53, "V": 2.27, "O": -1.04, "Cl": -0.8}, "charges_of_unlike_sites_e": {"O1": -1.13, "O2": -1.08, "O3": -0.92}, "mean_basin_volumes_Å3": {"Cs": 36.4, "Mn": 12.1, "V": 7.8, "O": 18.1, "Cl": 32.7}}, "structure": {"cell": {"a": 5.584, "b": 17.832, "c": 5.52}, "sites": [["Cs", "4e", 0, 0.3717, 0], ["Mn", "2a", 0, 0, 0.4777], ["V", "4e", 0, 0.1988, 0.4928], ["O", "4c", 0.25, 0.25, 0.3769], ["O", "4e", 0, 0.1104, 0.3913], ["O", "4e", 0, 0.2006, 0.7856], ["Cl", "2a", 0, 0, 0.9203], ["Cl", "2b", 0, 0.5, 0.4769]], "relaxed_in": "r²SCAN+U (U = 1.7 eV on Mn and 1 eV on V)", "starting_structure": "a calculated one from the Materials Project"}, "ground_state": {"method": "r²SCAN+U", "program": "our DFT code", "energy_above_hull_meV_per_atom": 4, "magnetic_order": "antiferromagnetic"}, "run_times": {"this_property": ["Our DFT code, r²SCAN+U single point with Bader charges (26 atoms, 96 k-points, spin-polarised): 67 s on 16 vCPUs (AMD EPYC)."]}}